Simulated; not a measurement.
{"material": "amorphous Si₆₄P₁₈Ti₁₈ oxide", "family": "silicate glasses and oxynitrides", "design": {"base": "Si", "second": "P", "second_percent": 18, "third": "Ti", "third_percent": 18, "fourth": null, "fourth_percent": 0, "nitrogen": 0}, "nominal_atomic_percent": {"O": 67.64, "P": 5.83, "Si": 20.71, "Ti": 5.83}, "method": "One cell of this glass, which learned potentials quenched from the melt and DFT then relaxed. One cell's values scatter about the glass's. Springs kept the hot anions from pairing. So fast a quench leaves more disorder than a real glass has, and the composition may really crystallise or unmix. VASP then calculated the cells in r²SCAN+rVV10 at one k-point, without spin. A cell counts as relaxed if no force is over 0.15 eV/Å. A learned potential proposes how the ions follow a strain or a field, and directions in which it slides are pinned. That can leave one cell's modulus a fifth too high. The moduli are Voigt's averages, an upper bound. Neighbours are counted within 1.32 times the cation's usual distance to its three nearest anions, and their means are over the cations. The mean bond length averages each kind of bond's median. The formation energy is from the elements' crystals and molecules, whose runs had their own cutoff and k-meshes, with no correction. The electrons' responses are plain r²SCAN's. The spectrum is of independent electrons on a finer mesh, with the empty bands raised by HSE06's shift. Tauc's line is fitted where α is 30,000 to 200,000 per cm, and no gap is given where it ends well below the cells' lowest transitions. The index is at 633 nm, from ε∞ in a finite field, with that spectrum's dispersion.", "check_against_measurements": {"summary": "Against measurements on dense films and bulk glasses of oxides and oxynitrides, this method's mean error, and its root-mean-square error in a change, were: density 1% low and 5% (45 cases); Young's modulus 18% low and 21% (29 cases); index 1% high and 3% (34 cases); dielectric constant κ 3% low and 37% (76 cases); Tauc gap 13% low and 23% (31 cases, and 1 with no value). Over amorphous materials of all sorts, they were 1% high and 2% for 50 bond lengths, and 1% high and 13% for 53 coordination numbers. No formation energy or thermal conductivity was compared.", "properties": {"density": {"bar": "met", "least_change_taken_as_resolved": "12%"}, "Young's modulus": {"bar": "missed, with an error in a change of 21% (23% among films), against a bar of 11% and 64% for predicting no change", "least_change_taken_as_resolved": "26%"}, "refractive index": {"bar": "missed, with an error in a change of 4.1% among films, against a bar of 3.5% and 19% for predicting no change", "least_change_taken_as_resolved": "7%"}, "dielectric constant κ": {"bar": "missed, with an error in a change of 37% (45% among films), against a bar of 15% and 90% for predicting no change", "least_change_taken_as_resolved": "57%"}, "Tauc gap": {"bar": "missed, with an error in a change of 23%, against a bar of 9% and 39% for predicting no change", "least_change_taken_as_resolved": "26%"}, "mean bond length": {"bar": "missed, with an error in a change of 2.7% among films, against a bar of 2% and 22% for predicting no change", "least_change_taken_as_resolved": "4%"}, "mean coordination number": {"bar": "missed, with an error in a change of 13% (15% among films), against a bar of 10% and 69% for predicting no change", "least_change_taken_as_resolved": "17%"}}}, "atoms_in_the_cell": {"O": 67, "P": 6, "Si": 21, "Ti": 5}, "density_g_per_cm3": 2.293, "youngs_modulus_gpa": 62.481, "mean_coordination": 4.188, "mean_bond_length_angstrom": 1.652, "formation_energy_ev_per_atom": -2.893, "bulk_modulus_gpa": 34.941, "shear_modulus_gpa": 25.991, "failures": [], "structure_from_the_learned_potential": {"cubic_cell_side_angstrom": 11.401, "positions_angstrom": {"O": [[0.211, 0.909, 10.36], [4.18, 6.097, 10.303], [4.77, 6.158, 7.827], [2.785, 11.03, 7.575], [2.25, 7.976, 3.984], [0.202, 11.297, 7.201], [10.16, 0.216, 1.061], [9.719, 5.325, 9.146], [10.099, 5.938, 4.564], [0.305, 3.703, 9.245], [8.281, 9.184, 7.759], [4.745, 7.354, 5.451], [10.909, 0.607, 3.588], [5.566, 9.83, 2.703], [4.332, 9.962, 4.925], [7.451, 4.087, 1.752], [10.712, 4.766, 2.402], [2.876, 4.802, 8.846], [0.321, 9.479, 4.966], [5.822, 4.931, 5.856], [8.85, 3.921, 3.936], [8.417, 7.054, 10.442], [4.003, 4.421, 1.227], [0.003, 9.748, 11.208], [0.672, 6.983, 5.884], [9.396, 10.883, 10.036], [6.529, 7.384, 2.432], [10.739, 6.204, 0.075], [10.697, 7.843, 9.448], [6.539, 10.191, 9.845], [6.799, 10.961, 4.781], [4.729, 0.758, 3.649], [7.42, 2.957, 6.682], [1.342, 6.799, 1.915], [1.445, 7.593, 10.92], [10.911, 4.866, 6.886], [6.099, 7.734, 9.734], [1.373, 9.467, 9.043], [7.354, 2.797, 9.348], [4.162, 9.415, 9.964], [4.728, 9.099, 7.428], [4.971, 2.433, 5.73], [5.643, 5.204, 2.967], [1.732, 1.802, 7.843], [4.07, 3.307, 3.44], [6.546, 5.978, 0.458], [3.218, 5.611, 3.302], [2.638, 2.637, 10.546], [6.782, 5.19, 9.375], [9.41, 11.089, 5.578], [6.616, 2.574, 3.755], [3.91, 7.809, 1.988], [1.732, 5.018, 0.032], [1.641, 0.7, 5.519], [8.497, 6.085, 2.734], [7.023, 7.083, 6.77], [2.54, 8.728, 6.33], [8.771, 10.577, 3.096], [9.606, 7.185, 6.762], [8.22, 8.796, 5.123], [5.365, 3.549, 8.081], [9.634, 2.863, 8.029], [5.721, 8.943, 0.426], [2.79, 7.37, 8.559], [5.222, 3.523, 10.542], [7.982, 0.708, 7.961], [8.692, 1.747, 2.441]], "P": [[3.605, 6.14, 8.874], [1.622, 0.486, 7.042], [6.143, 3.762, 9.417], [4.257, 4.644, 2.681], [9.63, 5.149, 3.301], [5.598, 9.083, 10.318]], "Si": [[6.991, 5.756, 2.038], [8.284, 8.078, 6.572], [8.313, 10.356, 4.645], [1.356, 8.298, 5.277], [5.105, 2.234, 4.124], [5.427, 8.41, 1.96], [5.604, 6.417, 6.46], [0.533, 8.662, 10.133], [5.396, 10.73, 4.008], [8.149, 2.294, 7.963], [10.513, 4.204, 8.307], [2.679, 7.078, 2.743], [0.922, 6.347, 0.422], [4.16, 8.787, 5.971], [9.662, 0.453, 2.562], [10.671, 11.171, 11.024], [7.897, 3.058, 2.896], [10.67, 6.219, 6.043], [5.899, 3.47, 6.529], [9.928, 6.59, 10.131], [6.925, 6.466, 10.412]], "Ti": [[1.219, 2.2, 9.582], [3.066, 9.309, 8.387], [11.241, 11.211, 5.23], [3.287, 4.337, 10.831], [8.108, 10.562, 8.873]]}}, "structure_relaxed_by_dft": {"cubic_cell_side_angstrom": 11.475, "positions_angstrom": {"O": [[0.161, 0.933, 10.476], [4.206, 6.153, 10.338], [4.814, 6.224, 7.863], [2.767, 11.045, 7.607], [2.253, 7.94, 4.016], [0.171, 11.265, 7.267], [10.208, 0.111, 1.097], [9.786, 5.326, 9.271], [9.929, 5.992, 4.74], [0.338, 3.728, 9.274], [8.307, 9.298, 7.849], [4.797, 7.411, 5.483], [10.973, 0.561, 3.617], [5.64, 9.873, 2.757], [4.348, 10.018, 4.952], [7.539, 4.117, 1.734], [10.84, 5.003, 2.592], [2.945, 4.827, 8.862], [0.333, 9.516, 4.966], [5.943, 5.019, 5.891], [8.933, 3.935, 3.916], [8.484, 7.082, 10.526], [4.035, 4.447, 1.188], [0.001, 9.815, 11.213], [0.606, 7.016, 5.875], [9.413, 10.964, 10.129], [6.58, 7.425, 2.392], [10.841, 6.248, 0.088], [10.762, 7.861, 9.517], [6.55, 10.26, 9.935], [6.835, 11.003, 4.865], [4.811, 0.758, 3.697], [7.501, 2.99, 6.716], [1.421, 6.836, 1.877], [1.455, 7.66, 10.964], [10.937, 4.938, 6.978], [6.155, 7.801, 9.835], [1.368, 9.482, 9.047], [7.398, 2.872, 9.382], [4.185, 9.429, 10.0], [4.719, 9.147, 7.457], [5.067, 2.52, 5.71], [5.689, 5.223, 2.928], [1.676, 1.708, 7.955], [4.164, 3.309, 3.388], [6.596, 5.991, 0.438], [3.275, 5.612, 3.277], [2.646, 2.671, 10.573], [6.813, 5.262, 9.412], [9.473, 11.17, 5.642], [6.71, 2.571, 3.715], [3.959, 7.866, 2.045], [1.767, 5.081, 11.433], [1.584, 0.678, 5.609], [8.518, 6.117, 2.772], [7.069, 7.188, 6.855], [2.541, 8.733, 6.34], [8.793, 10.667, 3.163], [9.67, 7.294, 6.906], [8.301, 8.872, 5.21], [5.441, 3.626, 8.082], [9.696, 2.888, 8.109], [5.701, 9.023, 0.435], [2.806, 7.388, 8.586], [5.249, 3.575, 10.538], [8.009, 0.742, 8.047], [8.811, 1.764, 2.432]], "P": [[3.651, 6.177, 8.904], [1.574, 0.41, 7.128], [6.185, 3.832, 9.432], [4.31, 4.654, 2.637], [9.655, 5.243, 3.401], [5.617, 9.14, 10.4]], "Si": [[7.039, 5.788, 2.023], [8.34, 8.172, 6.673], [8.362, 10.432, 4.72], [1.348, 8.312, 5.289], [5.199, 2.254, 4.112], [5.473, 8.472, 1.979], [5.668, 6.495, 6.508], [0.528, 8.705, 10.162], [5.442, 10.785, 4.06], [8.205, 2.332, 8.018], [10.575, 4.233, 8.39], [2.726, 7.094, 2.754], [0.962, 6.404, 0.393], [4.163, 8.832, 5.99], [9.719, 0.426, 2.589], [10.712, 11.228, 11.102], [7.993, 3.074, 2.866], [10.67, 6.291, 6.139], [5.992, 3.541, 6.536], [9.998, 6.615, 10.224], [6.981, 6.515, 10.478]], "Ti": [[1.193, 2.205, 9.669], [3.074, 9.322, 8.432], [11.302, 11.244, 5.257], [3.316, 4.368, 10.849], [8.117, 10.669, 8.965]]}}, "run_times": ["melt and quench on the learned potential PET-MAD-S 1.6 (with VASP's single points, to correct its pressure), 6 runs (99 to 102 atoms): 9,330 to 10,462 s each on 4 vCPUs (AMD EPYC).", "r²SCAN+rVV10 relaxation in VASP, 6 runs (99 to 102 atoms): 306 to 1,167 s each on 16 vCPUs (AMD EPYC, Intel Xeon).", "r²SCAN response to a field in VASP, 4 runs (102 atoms): 1,128 to 3,416 s each on 16 vCPUs (AMD EPYC, Intel Xeon).", "r²SCAN response to a field in VASP (again, by damped steps, as the Born charges had missed their sum rule), 3 runs (102 atoms): 1,083 to 2,686 s each on 16 vCPUs (AMD EPYC, Intel Xeon).", "r²SCAN+rVV10 force constants in VASP, 4 runs (102 atoms): 503 to 1,315 s each on 16 vCPUs (AMD EPYC, Intel Xeon).", "r²SCAN+rVV10 elastic constants in VASP, 6 runs (99 to 102 atoms): 741 to 1,839 s each on 16 vCPUs (AMD EPYC, Intel Xeon).", "HSE06 levels in VASP, 4 runs (102 atoms): 218 to 274 s each on 16 vCPUs (AMD EPYC, Intel Xeon).", "r²SCAN optical spectrum in VASP, 4 runs (102 atoms): 415 to 1,952 s each on 16 vCPUs (AMD EPYC, Intel Xeon)."]}